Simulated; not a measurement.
{"formula": "ScZnIn2", "space_group": "Ama2", "property": "optical response and colour of a metal", "method": {"name": "r²SCAN", "program": "dft", "known_error": "In our tests on 21 metals, its reflectance near 633 nm missed the measured one by 4 percentage points in the median, but by 19 to 28 in copper, TiN and AuAl₂, and in an earlier test by 38 in VN."}, "notes": ["The spectrum is that of independent particles, without local fields or spin–orbit coupling. The free electrons' damping isn't calculated, but taken as 0.1 eV. The transitions between bands are smeared by 0.1 eV, and their lifetimes, which would smooth peaks and dips, are left out.", "A reflectance is a flat surface's at normal incidence, and the colour is that of its mirror reflection in daylight. They and ε are means over polarisations. The film is free-standing and has that mean ε, and the sunlight is AM1.5G. The sphere is far smaller than the wavelength, and a value for a range is a mean over photon energy. The dip is the lowest clear local minimum from 390 to 750 nm, and its place is only rough.", "The lowest plasmon is taken as the first energy at which ε₁ rises through zero with an ε₂ under 2, or under 5 if that zero is sharp. The strongest peak of energy loss can lie far higher. Over 8 eV ε₁ often grazes zero, so the plasmon can be many eV wide, and another zero could have counted. Its energy hasn't been tested against measurement."], "structure": {"cell": {"a": 5.043, "b": 10.725, "c": 6.083}, "sites": [["Sc", "4b", 0.25, 0.1673, 0], ["Zn", "4b", 0.25, 0.4231, 0.2536], ["In", "4b", 0.25, 0.1584, 0.5131], ["In", "4b", 0.25, 0.4151, 0.7466]], "relaxed_in": "r²SCAN", "starting_structure": "a calculated one from the Open Quantum Materials Database"}, "values": {"unscreened_plasma_energy_of_free_electrons_eV": 4.34, "polarisation_of_plasmon_and_onset": "none, as they are those of the mean ε", "lowest_plasmon_eV": 12.46, "interband_onset_eV": null, "reflectance_percent": {"450 nm": 55, "550 nm": 66, "633 nm": 66, "650 nm": 66}, "permittivity_at_633_nm": {"ε1": -8.6, "ε2": 30}, "dip_in_reflectance": {"wavelength_nm": 410, "reflectance_percent": 53}, "interband_ε2": {"0.5 eV": 50, "0.75 eV": 43, "1 eV": 56, "1.25 eV": 50, "1.5 eV": 39, "2 eV": 29, "3 eV": 16, "5 eV": 7.0}, "plasmonic_quality_−ε1/ε2_at_633_nm": 0.28, "colour_CIELAB": {"L*": 84, "a*": -2, "b*": 8, "C*": 8}, "sunlight_absorbed_by_an_opaque_piece_percent": 35, "daylight_through_a_10_nm_film_percent": 17, "width_of_hyperbolic_range_eV": 0.0, "absorption_of_a_small_sphere_in_water_um2_per_um3": {"400 to 700 nm": 14, "700 to 1350 nm": 3.3}, "mean_interband_ε2_from_800_to_2500_nm": 47}, "ground_state": {"method": "r²SCAN", "program": "dft", "energy_above_hull_meV_per_atom": 86, "magnetic_order": "none"}, "notes_on_the_results": {"notes": ["The free electrons' plasma energy is 4.34 eV (4.3 along a, 4.4 along b and 4.3 along c). The mean ε₁ first rises through zero at 0.70 eV, but with an ε₂ of 48 that is too damped to count as a plasmon. The lowest zero that is sharp, or has little loss, is the plasmon at 12.46 eV.", "Up to 8 eV, the mean ε₂ of the transitions between bands has a local peak of 55 at 1.0 eV. It is already over 1 at 0.3 eV, the lowest energy that is looked at, so no onset is given. A clear window, in which it stays under 1 just above the plasmon, is looked for only where the plasmon lies under 5 eV.", "At 633 nm, depending on the polarisation, it reflects 66% along a, 64% along b and 66% along c, a contrast of 2 points.", "The absorption of a small sphere of it in water has no strong, clear peak between 0.5 and 5 eV, but rises to 51 μm² per μm³ by 5 eV. The sphere's plasmon needs ε₁ near −3.5 and a small ε₂.", "From 0.98 eV to 1.35 eV, ε₁ is negative for one polarisation and positive for another, and that is the widest of several such stretches. But to count as hyperbolic it has to be larger in size than ε₂ in both, and no such range is 0.05 eV wide. Within that stretch it comes nearest at 1.12 eV, where ε is −9.0 + 54i along a, 4.1 + 57i along b and 12 + 48i along c.", "The remaining notes are on the crystal's structure and ground state.", "The crystal lies 86 meV per atom above another structure of this formula, one from Alexandria in space group P4/mmm."]}, "run_times": {"this_property": ["r²SCAN single point with independent-particle optics (8 atoms, 360 k-points, 180-point k-mesh for the optics, 109 bands, k·p interpolation between the k-points): 2.0 min on 4 vCPUs (Intel Xeon)."]}}